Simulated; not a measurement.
{"formula": "CsK2Cd2Cl7", "space_group": "I4/mmm", "property": "orbital make-up of the electronic states", "method": {"name": "r²SCAN+rVV10, with Löwdin's projections of the states", "program": "our DFT code", "known_error": "In our tests on 61 crystals, our DFT code and VASP agreed within 0.05 eV on a centre and 1 point on a share nine times in ten, but another choice of orbitals often changes a share by 10 to 60% of itself, and typically moves a centre by 0.1 eV, or by 0.3 for an early metal's d and 0.7 for a metal's p."}, "notes": ["Our DFT code projects the states on free atoms' orbitals, made orthogonal by Löwdin's method, and our own script averages over energy, so counts and shares are approximate.", "A shell's centre is the mean energy of the middle 80% of its filled states, over all its element's atoms, and its marks are the means around their 10% and 90% points. Its count includes its share of the bonds, so a formally empty shell has one too.", "In our tests against measurement (in arXiv:1505.05245 and arXiv:2007.11150), r²SCAN put the d states of Zn and Cd 1.6 to 3.2 eV too high.", "Energies are from the valence-band top, and states are counted down to −17 eV. A shell may have gaps between its marks, so its centre is a mean and needn't be a level. Weight in a distant band can pull a mark far out, and the centre too.", "The shares of the highest filled and the lowest empty state are means over any states that are degenerate with them. Those within 0.3 eV can differ, since a flatter band nearby can outweigh that state.", "The empty d shell of Cs isn't projected on, so the other atoms' shares take in part of that weight.", "These states are calculated without spin–orbit coupling, which would split Cs 5p.", "The remaining notes are on the crystal's structure and ground state.", "The gap of a halide in r²SCAN+rVV10 is typically 25 to 35% too narrow, by our tests."], "caution": "Some of these results are doubtful; see the notes after them.", "values": {"filled_shells": {"Cs 5p": {"electrons_per_atom": 6.0, "centre_eV": -5.95, "lower_mark_eV": -6.0, "upper_mark_eV": -5.7}, "K 3p": {"electrons_per_atom": 6.0, "centre_eV": -11.55, "lower_mark_eV": -11.6, "upper_mark_eV": -11.5}, "Cd 4d": {"electrons_per_atom": 10.0, "centre_eV": -6.61, "lower_mark_eV": -6.9, "upper_mark_eV": -5.9}, "Cl 3p": {"electrons_per_atom": 5.7, "centre_eV": -1.16, "lower_mark_eV": -3.1, "upper_mark_eV": -0.3}}, "shares_within_0.3_eV_of_the_valence_band_top_percent": {"Cl 3p": 95, "Cd 4d": 4, "the rest": 1}, "shares_within_0.3_eV_of_the_conduction_band_bottom_percent": {"Cl 3p": 12, "the rest": 88}, "shares_of_the_highest_filled_state_percent": {"Cl 3p": 90, "Cd 4d": 9, "the rest": 1}, "shares_of_the_lowest_empty_state_percent": {"Cl 3p": 10, "the rest": 90}}, "structure": {"cell": {"a": 5.193, "c": 25.756}, "sites": [["Cs", "2a", 0, 0, 0], ["K", "4e", 0, 0, 0.1804], ["Cd", "4e", 0, 0, 0.3969], ["Cl", "2b", 0, 0, 0.5], ["Cl", "4e", 0, 0, 0.2982], ["Cl", "8g", 0, 0.5, 0.1002]], "relaxed_in": "r²SCAN+rVV10", "starting_structure": "a calculated one from the Alexandria database"}, "ground_state": {"method": "r²SCAN+rVV10", "program": "our DFT code", "energy_above_hull_meV_per_atom": 25, "magnetic_order": "none"}, "notes_on_the_results": {"notes": ["The highest energy at which Cs 5p holds most of the states is −5.81 eV, and the next band begins 1.15 eV above that. The highest energy at which K 3p holds most of the states is −11.46 eV, and the next band begins 4.30 eV above that.", "The rest of the states lies in shells that aren't named, such as most elements' outer s, or in no orbital, as between the atoms. At the conduction-band bottom it is so large that the named shells are a poor description. Most metals' empty p shells aren't projected on, so their neighbours' counts and shares take in part of that weight."]}, "run_times": {"this_property": ["Our DFT code, r²SCAN+rVV10 single point with density of states (12 atoms, 5×5×5 k-mesh, 11×11×11 k-mesh for the density of states): 12 s on 16 vCPUs (AMD EPYC)."]}}